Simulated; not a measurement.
{"formula": "SrRuO3", "space_group": "Pnma", "property": "dilute substitutional solute", "of": {"solute": "Rh"}, "method": {"name": "r²SCAN supercell, relaxed in a fixed cell and corrected for its strain", "program": "dft", "known_error": "In pure non-magnetic metals, plain r²SCAN missed 22 measured heats of solution by 0.13 eV on average and up to 0.5, 32 changes of volume by 0.6 Å³ and up to 3.8, with transition metals' the worst, and 18 bindings with a vacancy by 0.07 eV and up to 0.2, and all three heats at saturation were 0.3 to 0.7 eV too high; no compound was checked; no magnet was checked in this functional."}, "notes": ["Those differ slightly, which adds to the error of any difference between the runs, and can by itself fail a check.", "One atom of Rh took the place of one of Ru or Sr or O in a ferromagnetic supercell of 80 atoms that repeats every 11.1 Å, and the atoms were relaxed in the fixed cell. Each of four unlike sites was calculated.", "No site between the atoms was calculated. Each relaxation kept its starting symmetry, so a lower form with less would have been missed. Zero-point motion and the entropy of vibrations are left out.", "An element's sites are numbered in the order in which the structure lists them.", "The remaining notes are on the crystal's structure and ground state.", "Without a U, r²SCAN can turn an insulating oxide or halide with moments into a metal.", "r²SCAN can give a metal moments that are too large, or that the real one lacks, and can choose the wrong order."], "caution": "The crystal's structure or ground state is in some doubt; see the notes after the results.", "structure": {"cell": {"a": 5.544, "b": 7.846, "c": 5.579}, "sites": [["Sr", "4c", 0.0231, 0.25, 0.4966], ["Ru", "4a", 0, 0, 0], ["O", "4c", 0.4957, 0.25, 0.5564], ["O", "8d", 0.2208, 0.5294, 0.721]], "relaxed_in": "r²SCAN", "starting_structure": "a calculated one from the Materials Project"}, "values": {"replaces": "Ru", "heat_of_solution_from_its_element_eV": -0.54, "chemical_potential_of_the_replaced_atom_for_that_heat_from_its_element_eV": -1.27, "heat_of_solution_at_saturation_eV": -0.03, "change_of_volume_Å3_per_solute_atom": 0.4, "solute_moment_μB": 0.2}, "ground_state": {"method": "r²SCAN", "program": "dft", "energy_above_hull_meV_per_atom": 0, "magnetic_order": "ferromagnetic"}, "notes_on_the_results": {"notes": ["Its heat of solution on Ru is −0.54 eV, counted from fcc Rh (space group Fm-3m), so dissolving it gives off heat. That is for the growth of the host that favours the solute most, with a chemical potential, counted from the element at 0 K, of −1.27 eV for Ru, in equilibrium with solid Sr₅Ru₄O₁₅ (structure by analogy). It would be 2.29 eV on Sr, 5.23 eV on O1 and 5.25 eV on O2, in the growth that favours each. So those differences aren't site preferences. In a growth in which the host is poorest in Ru, the Rh prefers the site of Ru to that of Sr by 2.83 eV. In a growth in which the host is poorest in Sr, the Rh prefers the site of Ru to that of Sr by 2.83 eV. In a growth in which the host is poorest in O, the Rh prefers the site of Ru to that of Sr by 2.78 eV. At saturation the heat on Ru is −0.03 eV, with chemical potentials, counted from the elements at 0 K, of −0.39 eV for Rh and −1.14 eV for Ru, in equilibrium with solid SrRh₂O₄ (structure by analogy), solid Sr₃Rh₁₆O₃₂ from the Materials Project and solid Sr₄Ru₂O₉ from the Materials Project. That heat depends on how stable solid SrRh₂O₄ really is, for which only a predicted structure was used. With little or no cost even then, it may dissolve far beyond the dilute limit, or form a compound that isn't listed.", "Relaxing moves the nearest atoms: 6 O by 0.04 Å outwards on average. By the cell's stress and the host's bulk modulus, each atom of Rh would swell the crystal by 0.4 Å³, or 3% of a mean atom's volume. The Rh has a moment of 0.18 μB, along the host's. It changes the crystal's net moment by −1.00 μB.", "The remaining notes are on the crystal's structure and ground state.", "The ground state leaves out spin–orbit coupling, which is strong on Ru, and can change or remove the moments, and with them the order and any gap."]}, "run_times": {"this_property": ["Choice of a supercell: 3 s on 16 vCPUs (AMD EPYC).", "r²SCAN single point (20 atoms, 576 k-points, spin-polarised): 87 s on 4 vCPUs (Intel Xeon 6975P-C).", "r²SCAN single point, 13 runs (spin-polarised): from 32 s (20 atoms, 576 k-points) to 9.6 min (80 atoms, 144 k-points) on 16 vCPUs (AMD EPYC), summing to 35 min.", "r²SCAN single point (80 atoms, 144 k-points, spin-polarised): 7.4 min on 32 vCPUs (AMD EPYC).", "r²SCAN relaxation in a fixed cell, 8 runs (80 atoms, 16 k-points, spin-polarised): from 83 s (5 steps) to 9.0 min (14 steps) on 16 vCPUs (AMD EPYC), summing to 23 min.", "r²SCAN relaxation in a fixed cell (80 atoms, 16 k-points, spin-polarised, 15 steps): 48 min on 16 vCPUs (AMD EPYC).", "Together these used 32 vCPU-hours.", "Its runs, timed or not, include those on the perfect crystal, but not any shared ones behind its elements' energies and its competing phases."]}}